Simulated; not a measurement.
{"formula": "Y2Ru2Zn2C", "space_group": "C2/m", "property": "relaxed structure and formation energy", "method": {"name": "r²SCAN", "program": "dft", "known_error": "On alloys and other crystals with few anions or none in our tests, it missed measured formation enthalpies by 0.05 eV per atom and volumes by 1.5% on average. Its competing phases and elements may have used one too. Put on one zero, their energies agreed within 0.13 meV per atom in nine of ten, but about one magnetic run in fifty ended in another state."}, "notes": ["A learned potential took the relaxation's first steps, and DFT finished it. No distortion of lower symmetry was looked for, except any that an order of spins or orbitals brings, so the crystal may be unstable against one.", "The hull is built from a list of measured and predicted phases of these elements, in the same method. Most of those were relaxed by a learned potential and then loosely by DFT, which in a few left the potential's cell as it was.", "In our tests the cohesive energies of 22 transition metals missed by 0.4 eV per atom on average, and a compound carries its elements' errors in proportion.", "The states at the Fermi level are averaged over about 0.1 eV.", "Our list of phases has no other structure of this formula, so none was compared."], "structure": {"cell": {"a": 10.753, "b": 3.804, "c": 7.166, "beta": 124.4}, "sites": [["Y", "4i", 0.4321, 0, 0.7123], ["Ru", "4i", 0.1956, 0, 0.0694], ["Zn", "4i", 0.1355, 0, 0.6666], ["C", "2a", 0, 0, 0]], "relaxed_in": "r²SCAN", "before_relaxation": {"source": "a calculated one from the Alexandria database", "space_group": "C2/m", "cell": {"a": 10.854, "b": 3.82, "c": 7.219, "beta": 124.22}, "sites": [["Y", "4i", 0.4329, 0, 0.7143], ["Ru", "4i", 0.1953, 0, 0.0695], ["Zn", "4i", 0.1354, 0, 0.6644], ["C", "2a", 0, 0, 0]]}}, "values": {"formation_energy_eV_per_atom": -0.415, "energy_above_hull_meV_per_atom": 0, "cohesive_energy_eV_per_atom": 4.9, "band_gap_eV": 0.0, "states_at_fermi_level_per_eV_per_atom": 0.51, "unenhanced_sommerfeld_coefficient_mJ_per_K2_per_mol_of_atoms": 1.2, "density_g_per_cm3": 7.18, "volume_Å3_per_atom": 17.28, "magnetic_order": "none", "dimensions_of_bonding": 3, "is_polar": false, "nearest_neighbours_Å": {"Ru–C": 1.87, "Zn–Zn": 2.52, "Y–C": 2.59}, "neighbours": {"Y": "2 C at 2.59 Å (95° apart), 5 Zn (1 at 3.02 and 4 at 3.05 Å), 5 Ru (2 at 3.16, 2 at 3.22 and 1 at 3.38 Å) and 1 Y at 3.51 Å", "Ru": "1 C at 1.87 Å, 3 Zn (2 at 2.57 and 1 at 2.58 Å), 2 Ru at 2.70 Å and 5 Y (2 at 3.16, 2 at 3.22 and 1 at 3.38 Å)", "Zn": "1 Zn at 2.52 Å, 3 Ru (2 at 2.57 and 1 at 2.58 Å) and 5 Y (1 at 3.02 and 4 at 3.05 Å)", "C": "2 Ru at 1.87 Å (180° apart) and 4 Y at 2.59 Å [CRu₂Y₄ octahedron, angles 85 to 95°]"}, "lowest_mixture_of_other_formulas": [{"formula": "YRu2Zn2C", "space_group": "P4/mmm", "share_of_atoms": 0.4, "formation_energy_eV_per_atom": -0.326, "structure_is_from": "Alexandria"}, {"formula": "Y2RuZnC", "space_group": "P4/mmm", "share_of_atoms": 0.381, "formation_energy_eV_per_atom": -0.472, "structure_is_from": "Alexandria"}, {"formula": "Y2RuZn4", "space_group": "P4/nmm", "share_of_atoms": 0.133, "formation_energy_eV_per_atom": -0.427, "structure_is_by_analogy": true}, {"formula": "YRu2", "space_group": "P6_3/mmc", "share_of_atoms": 0.086, "formation_energy_eV_per_atom": -0.314, "structure_is_from": "the Materials Project"}], "energy_above_that_mixture_meV_per_atom": -21}, "notes_on_the_results": {"notes": ["The formation energy is relative to hcp Y (ferromagnetic in r²SCAN, unlike the real metal; the moments lower it by about 40 meV per atom), hcp Ru, hcp Zn and graphite.", "No lower state came from starting with parallel or opposed spins."]}, "run_times": {"relaxation_and_ground_state": ["The learned potential PET-MAD, first guess at the structure, which DFT may not use (7 atoms): 11 s on 4 vCPUs (AMD EPYC).", "r²SCAN single point, 8 runs (7 atoms): from 8 s (288 k-points, light settings) to 29 s (288 k-points, spin-polarised, light settings) on 4 vCPUs (AMD EPYC), summing to 2.0 min.", "r²SCAN single point, 5 runs: from 13 s (7 atoms, 756 k-points) to 21 s (14 atoms, 144 k-points, spin-polarised, light settings) on 16 vCPUs (AMD EPYC), summing to 81 s.", "r²SCAN relaxation (7 atoms, 360 k-points, 6 steps): 17 s on 16 vCPUs (AMD EPYC).", "r²SCAN single point with band energies (7 atoms, 400 k-points, bands at 477 k-points): 14 s on 16 vCPUs (AMD EPYC).", "Together these used 39 vCPU-minutes."]}}